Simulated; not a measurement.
{"formula": "Zr3Ni", "space_group": "Pnma", "property": "relaxed structure and formation energy", "method": {"name": "r²SCAN", "program": "dft", "known_error": "On alloys and other crystals with few anions or none in our tests, it missed measured formation enthalpies by 0.05 eV per atom and volumes by 1.5% on average. Its competing phases and elements may have used any of our builds. Put on one zero, their energies agreed within 0.13 meV per atom in nine of ten, but about one magnetic run in fifty ended in another state."}, "notes": ["A learned potential took the relaxation's first steps, and DFT finished it. No distortion of lower symmetry was looked for, except any that an order of spins or orbitals brings, so the crystal may be unstable against one.", "The hull is built from a list of measured and predicted phases of these elements, in the same method. Most of those were relaxed by a learned potential and then loosely by DFT, which in a few left the potential's cell as it was.", "In our tests the cohesive energies of 22 transition metals missed by 0.4 eV per atom on average, and a compound carries its elements' errors in proportion.", "The states at the Fermi level are averaged over about 0.1 eV.", "A label such as Zr1 counts that element's sites, in the structure's order.", "The formation energy is relative to ω-Zr (lower in r²SCAN than its usual form) and ferromagnetic fcc Ni."], "values": {"formation_energy_eV_per_atom": -0.202, "energy_above_hull_meV_per_atom": 27, "cohesive_energy_eV_per_atom": 5.63, "band_gap_eV": 0.0, "states_at_fermi_level_per_eV_per_atom": 0.78, "unenhanced_sommerfeld_coefficient_mJ_per_K2_per_mol_of_atoms": 1.83, "density_g_per_cm3": 6.85, "volume_Å3_per_atom": 20.15, "magnetic_order": "none", "dimensions_of_bonding": 3, "is_polar": false, "nearest_neighbours_Å": {"Zr–Ni": 2.57}, "neighbours": {"Zr1": "3 Ni (1 at 2.64, 1 at 2.70 and 1 at 3.36 Å, the nearest two 146° apart) and 12 Zr at 3.18 to 3.67 Å", "Zr2": "3 Ni (1 at 2.57, 1 at 2.61 and 1 at 3.20 Å, the nearest two 83° apart) and 11 Zr at 3.09 to 3.67 Å", "Ni": "9 Zr (6 at 2.57 to 2.70 and 3 at 3.20 to 3.36 Å)"}, "shortest_distances_of_other_pairs_Å": {"Ni–Ni": 3.45}, "lowest_mixture_of_other_formulas": [{"formula": "Zr2Ni", "space_group": "I4/mcm", "share_of_atoms": 0.75, "formation_energy_eV_per_atom": -0.305, "structure_is_from": "the Materials Project"}, {"formula": "Zr", "share_of_atoms": 0.25}], "energy_above_that_mixture_meV_per_atom": 27}, "structure": {"cell": {"a": 6.045, "b": 9.216, "c": 5.786}, "sites": [["Zr", "4c", 0.0346, 0.25, 0.1656], ["Zr", "8d", 0.2003, 0.0566, 0.6392], ["Ni", "4c", 0.3859, 0.25, 0.8939]], "relaxed_in": "r²SCAN", "before_relaxation": {"source": "a calculated one from the Alexandria database", "space_group": "Pnma", "cell": {"a": 6.06, "b": 9.269, "c": 5.764}, "sites": [["Zr", "4c", 0.0365, 0.25, 0.1645], ["Zr", "8d", 0.2064, 0.0545, 0.6311], ["Ni", "4c", 0.39, 0.25, 0.8888]]}}, "notes_on_the_results": {"notes": ["Another structure of this formula, one built by analogy with a form of Zr₃Fe, in space group Cmcm, lies 22 meV per atom below the crystal. That structure has a formation energy of −0.223 eV per atom and 20.0 Å³ per atom, and is listed with 8 atoms in its primitive cell. On its own mesh of k-points, that structure's gap is zero in r²SCAN.", "No lower state came from starting with parallel or opposed spins."]}, "run_times": {"relaxation_and_ground_state": ["The learned potential PET-OMat, first guess at the structure, which DFT may not use (16 atoms): 10 s on 4 vCPUs (AMD EPYC).", "r²SCAN single point, 2 runs (16 atoms): 19 s (100 k-points, light settings) and 34 s (36 k-points, spin-polarised) on 4 vCPUs (Intel Xeon).", "r²SCAN single point, 19 runs (16 atoms): from 6 s to 35 s (both of those: 100 k-points, spin-polarised, light settings) on 16 vCPUs, summing to 6.7 min.", "r²SCAN relaxation (16 atoms, 120 k-points, 7 steps): 28 s on 16 vCPUs (Intel Xeon).", "r²SCAN single point with band energies (16 atoms, 150 k-points, bands at 143 k-points): 36 s on 16 vCPUs (Intel Xeon).", "Together these used 2.1 vCPU-hours."]}}